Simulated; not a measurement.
{"formula": "LiUGeO5", "space_group": "C2/c", "property": "band gap", "method": {"name": "HSE06, without phonons or spin–orbit coupling", "program": "dft", "known_error": "We have no test on such magnets, and in our tests on four magnetic dioxides of actinides HSE06 missed the measured gap by 0.3 eV on average."}, "notes": ["Spin–orbit coupling, which is left out, splits a partly filled f shell, and may change this gap markedly.", "The remaining notes are on the crystal's structure and ground state.", "The ground state's moments on uranium are the spins alone, without the orbital moments that spin–orbit coupling brings. The real moments on uranium, and their order, may be quite different, or they may vanish.", "r²SCAN+U can choose the wrong magnetic order, or give one to a crystal that really has none."], "values": {"band_gap_eV": 3.93, "gap_type": "direct", "valence_top_at": "Γ", "conduction_bottom_at": "Γ", "least_direct_gap_eV": 3.93, "band_gap_with_spin_orbit_eV": null, "sizes_of_the_largest_moments_within_atomic_spheres_μB": {"U": 0.88}}, "structure": {"cell": {"a": 6.239, "b": 9.812, "c": 7.852, "beta": 113.12}, "sites": [["Li", "4e", 0, 0.2845, 0.25], ["U", "4a", 0, 0, 0], ["Ge", "4e", 0, 0.7074, 0.25], ["O", "4e", 0, 0.0851, 0.25], ["O", "8f", 0.16, 0.1869, 0.66], ["O", "8f", 0.1762, 0.3998, 0.9285]], "relaxed_in": "r²SCAN+U (U = 1 eV on uranium)", "starting_structure": "a calculated one from the Alexandria database"}, "ground_state": {"method": "r²SCAN+U", "program": "dft", "energy_above_hull_meV_per_atom": 43, "band_gap_eV": 2.58, "band_gap_with_spin_orbit_eV": 2.24, "magnetic_order": "antiferromagnetic"}, "notes_on_the_results": {"notes": ["HSE06 with spin–orbit coupling isn't set up here for magnets. The change that the coupling makes in r²SCAN+U would leave a gap of 3.59 eV, but what it does to this partly filled shell there needn't hold in HSE06."]}, "run_times": {"this_property": ["HSE06 single point with band energies, 2 runs (16 atoms, 45 k-points, spin-polarised): 6.4 min (bands at 7 k-points) and 7.5 min (bands at 5 k-points) on 16 vCPUs (Intel Xeon).", "PBEsol+U single point, 2 runs (16 atoms, 12 k-points, spin-polarised): 13 to 17 s each on 4 vCPUs (Intel Xeon).", "PBEsol+U search for the lowest filling of the orbitals (16 atoms, 12 k-points, spin-polarised, light settings): 40 s on 4 vCPUs (Intel Xeon).", "Together these used 3.8 vCPU-hours."]}}